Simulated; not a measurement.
{"formula": "C8H18N4O3", "space_group": "C2/c", "property": "effective masses", "method": {"name": "r²SCAN+rVV10 without spin–orbit coupling or phonons, as the bare bands' conductivity masses, averaged over each edge's carriers at 300 K", "program": "The DFT code and BoltzTraP2 26.3.1", "known_error": "We have no test on crystals of molecules, whose masses depend strongly on the functional, and whose real carriers often hop as small polarons."}, "notes": ["A carrier's mass is the harmonic mean over directions.", "The distance to the next band is the least at one k-point, among the states within 0.1 eV of the edge.", "Values are capped at 50 mₑ. A heavier mass is only rough, and the interpolation's noise can make it far too light.", "Coordinates of k are in the reciprocal axes of the conventional cell.", "The remaining notes are on the crystal's structure and ground state.", "In a crystal of molecules, the gap in r²SCAN+rVV10 was typically 35 to 45% narrower than by G₀W₀ in our tests."], "structure": {"cell": {"a": 18.894, "b": 4.6, "c": 12.362, "beta": 115.49}, "sites": [["C", "8f", 0.0655, 0.1716, 0.0597], ["C", "8f", 0.1302, 0.0773, 0.4566], ["C", "8f", 0.145, 0.2243, 0.164], ["C", "8f", 0.2076, 0.0208, 0.5638], ["H", "8f", 0.0016, 0.4666, 0.1898], ["H", "8f", 0.0181, 0.0291, 0.6595], ["H", "8f", 0.0506, 0.3584, -0.0017], ["H", "8f", 0.1178, 0.0986, 0.8903], ["H", "8f", 0.132, 0.2835, 0.4139], ["H", "8f", 0.1442, 0.432, 0.2062], ["H", "8f", 0.1585, 0.0478, 0.23], ["H", "8f", 0.222, 0.2042, 0.6265], ["H", "8f", 0.254, -0.0091, 0.5348], ["O", "4e", 0, 0.6047, 0.25], ["O", "8f", 0.2045, 0.2418, 0.1233], ["N", "8f", 0.0055, 0.1471, 0.1029], ["N", "8f", 0.0689, 0.0971, 0.4982]], "relaxed_in": "r²SCAN+rVV10", "starting_structure": "a measured one from the Crystallography Open Database"}, "values": {"electron_mass_mₑ": 1.3, "electron_masses_by_direction_mₑ": {"at 4° from a": 0.79, "along b": 1.7, "at 4° from the normal to the ab plane": 2.2}, "electron_density_of_states_mass_mₑ": 1.4, "effective_density_of_conduction_states_at_300_K_per_cm3": 4.3e+19, "conduction_bottom_at": "Γ", "distance_to_the_next_conduction_band_eV": 0.03, "hole_mass_mₑ": 2.7, "hole_masses_by_direction_mₑ": {"along b": 1.5, "along c": 2.4, "normal to the bc plane": "over 50"}, "hole_density_of_states_mass_mₑ": 4.1, "effective_density_of_valence_states_at_300_K_per_cm3": 2.1e+20, "valence_top_at": "zone-boundary point k = (0.5, 0.5, 0)", "distance_to_the_next_valence_band_eV": 0.0}, "ground_state": {"method": "r²SCAN+rVV10", "program": "dft", "energy_above_hull_meV_per_atom": 242, "magnetic_order": "none"}, "notes_on_the_results": {"notes": ["Holes, whose edge lies at the zone-boundary point k = (0.5, 0.5, 0): 1.48 mₑ along b, 2.35 along c and over 1000 normal to the bc plane, with a harmonic mean of 2.72. Their density-of-states mass, with all bands and valleys, is 4.14 mₑ. At the edge's own wavevector, the next band lies 0.17 eV lower. Among the states within 0.1 eV of the edge, that vertical distance falls to zero.", "The remaining notes are on the crystal's structure and ground state.", "Its volume ends 5% smaller than in the measured structure from which it began. The calculation leaves out thermal and zero-point expansion."]}, "run_times": {"this_property": ["r²SCAN+rVV10 single point with band energies, 7 runs (66 atoms, 24 k-points): from 4 s (bands at 1 k-point) to 30 s (bands at 233 k-points) on 16 vCPUs (AMD EPYC), summing to 2.0 min.", "BoltzTraP2, band interpolation and Boltzmann transport (66 atoms, 8 bands, 489 irreducible k-points): 13 s on 4 vCPUs (Intel Xeon).", "Together these used 33 vCPU-minutes."]}}